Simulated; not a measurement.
{"formula": "NaFe2Mo3O12", "space_group": "P-1", "property": "effective masses", "method": {"name": "r²SCAN+U without spin–orbit coupling or phonons, as the bare bands' conductivity masses, averaged over each edge's carriers at 300 K", "program": "The DFT code and BoltzTraP2 26.3.1"}, "notes": ["A carrier's mass is the harmonic mean over directions.", "The distance to the next band is the least at one k-point, among the states within 0.1 eV of the edge.", "The moments are held in their order, which a real crystal may have lost at 300 K. Another order, even of nearly the same energy, can halve or double a heavy mass.", "Values are capped at 50 mₑ. A heavier mass is only rough, and the interpolation's noise can make it far too light.", "These masses can depend strongly on the U, and with the same U two codes differed by a quarter in one of our tests. Real carriers in such a crystal may hop as small polarons, which are left out.", "Coordinates of k are in the reciprocal axes of the conventional cell.", "The remaining notes are on the crystal's structure and ground state.", "In our tests on oxides, the gap in r²SCAN with a U missed measured ones by 0.5 eV on average, and was about as often too wide as too narrow.", "r²SCAN+U can choose the wrong magnetic order, or give one to a crystal that really has none."], "caution": "Some of these results are doubtful; see the notes after them.", "structure": {"cell": {"a": 6.914, "b": 7.022, "c": 11.153, "alpha": 79.75, "beta": 84.14, "gamma": 80.85}, "sites": [["Na", "2i", 0.1566, 0.4241, 0.145], ["Fe", "2i", 0.1877, 0.8291, 0.4918], ["Fe", "2i", 0.2288, 0.22, 0.8845], ["Mo", "2i", 0.2427, 0.901, 0.1474], ["Mo", "2i", 0.275, 0.2949, 0.5454], ["Mo", "2i", 0.2939, 0.7123, 0.8161], ["O", "2i", 0.0654, 0.7509, 0.1283], ["O", "2i", 0.1172, 0.1357, 0.5095], ["O", "2i", 0.1659, 0.7622, 0.6844], ["O", "2i", 0.1855, 0.1462, 0.0681], ["O", "2i", 0.1972, 0.5046, 0.9113], ["O", "2i", 0.2097, 0.5336, 0.4709], ["O", "2i", 0.2301, 0.9151, 0.3009], ["O", "2i", 0.2572, 0.2924, 0.7063], ["O", "2i", 0.255, 0.9293, 0.8863], ["O", "2i", 0.4583, 0.3485, 0.2205], ["O", "2i", 0.4826, 0.7918, 0.5], ["O", "2i", 0.4833, 0.7947, 0.1043]], "relaxed_in": "r²SCAN+U (U = 2.5 eV on Fe and 2.7 eV on Mo)", "starting_structure": "a measured one from the Crystallography Open Database"}, "values": {"electron_mass_mₑ": 9.8, "electron_masses_by_direction_mₑ": {"at 3° from a": 3.6, "at 10° from the normal to the ac plane": 40, "normal to the ab plane": "over 50"}, "electron_density_of_states_mass_mₑ": 9.7, "effective_density_of_conduction_states_at_300_K_per_cm3": 7.5e+20, "conduction_bottom_at": "zone-boundary point k = (0.5, 0, 0.5)", "distance_to_the_next_conduction_band_of_its_spin_eV": 0.01, "hole_mass_mₑ": "over 50", "hole_masses_by_direction_mₑ": {"at 9° from the normal to the ac plane": 24, "at 2° from c": "over 50", "normal to the bc plane": "over 50"}, "hole_density_of_states_mass_mₑ": 17, "effective_density_of_valence_states_at_300_K_per_cm3": 1.7e+21, "valence_top_at": "Γ", "distance_to_the_next_valence_band_of_its_spin_eV": 1.5}, "ground_state": {"method": "r²SCAN+U", "program": "dft", "energy_above_hull_meV_per_atom": 5, "magnetic_order": "antiferromagnetic"}, "notes_on_the_results": {"notes": ["The conduction band comes within 0.02 eV of its bottom at the zone-boundary point k = (0.5, 0, 0) too.", "Electrons, whose edge lies at the zone-boundary point k = (0.5, 0, 0.5): 3.59 mₑ at 3° from a, 39.5 at 10° from the normal to the ac plane and 880 normal to the ab plane, with a harmonic mean of 9.84. Their band comes within 0.02 eV of that edge at the zone-boundary point k = (0.5, 0, 0), where the gap counts as direct. Their density-of-states mass, with all bands and valleys, is 9.66 mₑ. At the edge's own wavevector, the next band of its spin lies 0.16 eV higher. Among the states within 0.1 eV of the edge, that vertical distance falls to about 0.01 eV.", "The valence band comes within 0.02 eV of its top at the zone-boundary point k = (0.5, 0, 0) too.", "Holes, whose edge lies at Γ: 23.9 mₑ at 9° from the normal to the ac plane, 69 at 2° from c and 370 normal to the bc plane, with a harmonic mean of 51. Their band comes within 0.02 eV of that edge at the zone-boundary point k = (0.5, 0, 0), where the gap counts as direct. Their density-of-states mass, with all bands and valleys, is 16.8 mₑ. At the edge's own wavevector, the next band of its spin lies 1.56 eV lower. Among the states within 0.1 eV of the edge, that vertical distance falls to about 1.50 eV.", "The remaining notes are on the crystal's structure and ground state.", "The crystal's relaxation moved far from the starting structure."], "on_the_method": {"known_error": "We have no test on magnets or on bands as narrow as its electrons' and holes', whose masses depend strongly on the functional and the U, and whose real carriers often hop as small polarons."}}, "run_times": {"this_property": ["r²SCAN+U single point with band energies, 5 runs (36 atoms, 96 k-points, spin-polarised): from 1.8 min (bands at 1 k-point) to 8.0 min (bands at 320 k-points) on 16 vCPUs (AMD EPYC), summing to 28 min.", "BoltzTraP2, band interpolation and Boltzmann transport (36 atoms, 8 bands, 318 irreducible k-points): 3 s on 4 vCPUs (AMD EPYC).", "Together these used 7.4 vCPU-hours."]}}